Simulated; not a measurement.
{"material": "amorphous SiO₂/largely crystalline HfO₂ with an oxide layer of 50% Sc and 50% Sr", "family": "dipole layers between amorphous silica and largely crystalline hafnia", "design": {"dopant": "Sr", "codopant": "Sc", "share": 50}, "added_cations_1e14_per_cm2": {"Sc": 3.63, "Sr": 3.63}, "method": "Learned potentials made this structure. NEP89 quenched the two films, and PET-MAD relaxed them, and then, with every mass set to 25 u, melted the middle of the stack at 5000 K, held it at 3200 K for 4.5 ps, cooled it to 1400 K in 9 ps and then to 100 K, and relaxed it. r²SCAN at 500 eV (PAW, Γ point, dipole correction) then relaxed it for up to 12 steps, towards 0.12 eV/Å. Atoms tagged 0 stayed where the potentials put them, and those tagged 2 moved as one body. The undoped stacks' and crystalline oxides' values were calculated beforehand in the DFT code, with the same PAW files. A threshold shift is the vacuum step of a blank, which is the same stack with a layer of HfO₂, less this stack's.", "check_against_measurements": "This method missed its check: for six elements, differences between mean shifts were 0.32 V off, where 0.25 was allowed and predicting no change gives 0.44. That supports a large change's direction, and not its size. The other quantities are unchecked. Measured with Sc alone, in other stacks: −0.05 V for a whole film of its oxide, with fixed charge taken out (Adachi et al., ECS Transactions 11(4), 157, 2007). Measured with Sr alone, in other stacks: the most negative of five caps of unknown dose (Kirsch et al., Applied Physics Letters, 2008), whose shifts were 0.25 to 0.6 V in size (Sivasubramani et al., VLSI Symposium 2007).", "limits": "There is no silicon channel, gate metal or fixed charge, and the layer was put at the interface by hand. The potentials have no explicit long-range electrostatics. PET-MAD's energies favour large dipoles more than r²SCAN's do, so it probably exaggerates differences between layers. The slab's free faces can set its gap. The melt's height is fixed by an assumed volume for each oxide, which the added thickness mostly repeats.", "note": "This is one small glass. Its step scatters from glass to glass by 0.6 to 1.2 V, depending on the layer, so only the mean of many is a prediction. A state's shares are as the DFT code divides it among the atoms, and another division would give other shares.", "zero_of_the_shifts": "The blank only adds HfO₂ to HfO₂, which should shift nothing, yet its vacuum step lies 0.26 ± 0.05 V from that of the stack with no layer, for an unknown cause. So the zero of these shifts is unsure by about that much, and those from the blank were mostly more negative than the measured ones.", "threshold_shift_of_all_cells_V": {"mean": -0.715, "standard_error": 0.079, "cells": 128, "mean_from_the_stack_with_no_layer": -0.45}, "r2SCAN": {"vacuum_step_hafnia_less_silica_eV": -1.256, "slab_gap_eV": 4.055, "highest_filled_state_shares": {"O": 0.94, "Si": 0.02, "Hf": 0.02, "Sr": 0.01, "Sc": 0.01}, "lowest_empty_state_shares": {"O": 0.35, "Si": 0.0, "Hf": 0.3, "Sr": 0.02, "Sc": 0.32}, "threshold_shift_V": -0.352, "largest_force_left_eV_per_angstrom": 1.467, "dopants": {"Sc": {"effective_coordination_number": 4.57, "oxygen_bond_angstrom": 2.063, "share_of_its_oxygens_on_Si": 0.45, "share_of_its_oxygens_on_Hf": 0.65}, "Sr": {"effective_coordination_number": 4.8, "oxygen_bond_angstrom": 2.507, "share_of_its_oxygens_on_Si": 0.3, "share_of_its_oxygens_on_Hf": 0.8}}, "Si_O_Si_bridges": 41, "oxygens_on_one_Si": 14, "O_O_bonds": 0}, "structure_from_the_learned_potentials": {"cell_angstrom": [10.5, 10.5, 29.0], "elements": "O O O Si O Si O Si O O O Si Si O Si O Si O O Si O O O Si Si O O O Si Si O Si O Si O Si O Si O Si O O Si O Si O O O O Si O O O O O O O O O O Si O Si O Si O O O O O Si O Hf Hf O Hf O O O O O O Hf O Hf Hf O Hf O Hf O O O O O Hf Hf Hf O O Hf O Hf O O O O Hf Hf O O O Hf O O O Hf O O Hf O O O Hf O O O O O O Hf O Hf O O O Hf O O Hf O O Hf O O Sr Sr O Sc O O O Sc Sc O Sc O O Sr O O Sr", "tags": "111010011010001111101001000000111001010101100100101101010011110010001110222112122122121111221112111212121121212122121122212221212111212212121221111111111111111111", "positions_angstrom": [[2.5, 5.734, 10.015], [2.77, 2.81, 9.677], [4.559, 0.758, 10.002], [3.048, 6.274, 8.561], [6.114, 6.299, 10.203], [3.704, 4.766, 6.095], [3.866, 1.414, 7.606], [3.672, 2.03, 10.766], [9.763, 8.648, 12.137], [5.513, 8.206, 5.481], [8.434, 7.411, 10.138], [8.765, 9.824, 6.413], [5.03, 0.634, 8.423], [2.208, 0.648, 5.657], [2.584, 10.029, 11.746], [4.752, 2.912, 11.602], [5.673, 7.434, 9.105], [7.907, 9.896, 11.079], [8.519, 1.68, 9.958], [8.962, 6.721, 6.605], [6.564, 9.736, 14.444], [8.94, 5.704, 7.884], [10.147, 10.12, 5.569], [1.7, 5.598, 14.244], [7.987, 1.631, 8.4], [7.657, 6.452, 5.634], [0.04, 3.918, 9.041], [5.44, 9.821, 7.531], [5.764, 9.775, 5.924], [8.961, 4.293, 8.681], [2.777, 1.18, 11.801], [5.854, 2.478, 12.765], [0.684, 1.392, 9.482], [3.611, 1.467, 6.005], [2.461, 5.691, 5.492], [5.316, 0.176, 14.805], [8.666, 0.412, 7.603], [8.303, 0.968, 11.393], [1.766, 6.825, 7.739], [0.871, 10.272, 9.23], [6.324, 6.992, 7.678], [8.157, 4.652, 10.049], [1.538, 5.376, 11.31], [6.371, 1.542, 8.473], [6.106, 6.777, 6.073], [6.797, 1.375, 11.921], [8.414, 3.063, 7.751], [5.112, 5.533, 5.669], [2.046, 9.744, 10.21], [1.471, 6.856, 6.13], [6.002, 8.85, 9.784], [10.004, 9.517, 9.635], [4.819, 0.511, 5.329], [0.072, 5.323, 14.124], [8.879, 8.308, 7.009], [7.874, 6.072, 12.322], [3.632, 4.993, 7.716], [3.628, 3.132, 5.683], [4.019, 9.325, 11.958], [9.44, 1.082, 12.519], [9.085, 8.764, 10.697], [5.061, 1.446, 13.759], [1.202, 9.896, 6.075], [1.726, 8.403, 5.596], [7.653, 6.067, 10.725], [1.096, 9.805, 7.68], [4.09, 7.516, 8.759], [7.354, 10.024, 5.597], [0.2, 6.233, 11.388], [1.122, 3.739, 11.281], [1.101, 2.944, 9.842], [10.402, 6.494, 5.863], [4.054, 9.334, 23.237], [9.311, 9.329, 23.249], [5.201, 0.581, 23.671], [5.925, 0.63, 18.17], [6.372, 5.774, 18.15], [0.275, 2.329, 21.853], [4.278, 7.724, 16.425], [5.526, 5.833, 21.852], [5.197, 4.084, 23.666], [2.036, 0.502, 19.935], [4.05, 5.831, 23.237], [8.057, 2.329, 21.666], [0.38, 3.854, 17.879], [1.392, 0.581, 22.135], [6.859, 4.036, 20.065], [2.653, 8.745, 15.698], [9.612, 1.227, 18.693], [2.618, 5.827, 19.502], [0.278, 9.331, 21.854], [8.052, 5.833, 21.666], [6.983, 0.716, 19.974], [1.799, 2.419, 17.783], [7.026, 2.427, 17.95], [1.387, 7.58, 22.131], [7.874, 5.874, 19.55], [8.259, 2.386, 19.53], [6.944, 7.345, 16.157], [2.761, 0.586, 23.61], [2.769, 2.385, 19.52], [10.454, 7.576, 23.664], [5.663, 7.763, 17.881], [5.196, 7.582, 23.668], [6.975, 9.452, 17.617], [9.047, 0.415, 15.221], [8.015, 0.582, 23.628], [8.006, 8.967, 15.816], [4.051, 2.331, 23.239], [9.681, 9.111, 17.179], [2.8, 5.828, 21.648], [1.481, 7.626, 19.951], [1.388, 4.079, 22.132], [2.806, 9.342, 21.65], [4.502, 1.98, 18.673], [5.532, 9.334, 21.858], [10.277, 9.958, 13.791], [4.648, 9.631, 18.694], [2.757, 4.082, 23.605], [9.309, 2.327, 23.249], [0.272, 5.828, 21.849], [3.964, 7.24, 19.152], [8.012, 7.582, 23.623], [6.642, 4.082, 22.148], [10.454, 4.078, 23.667], [9.233, 4.153, 18.993], [2.804, 2.329, 21.648], [2.519, 4.537, 15.089], [2.758, 7.583, 23.6], [3.856, 9.994, 14.794], [2.892, 9.148, 19.458], [9.409, 8.265, 14.525], [9.306, 5.827, 23.248], [3.893, 4.312, 19.303], [8.011, 4.08, 23.622], [8.061, 9.339, 21.667], [5.562, 3.886, 18.226], [10.458, 0.578, 23.669], [1.445, 3.991, 19.966], [6.646, 0.582, 22.152], [1.988, 8.907, 17.655], [5.531, 2.331, 21.859], [6.641, 7.582, 22.149], [1.291, 5.706, 17.869], [5.415, 0.895, 16.244], [9.116, 3.157, 14.183], [3.307, 2.439, 15.692], [6.667, 3.588, 13.524], [10.295, 0.709, 16.751], [4.995, 3.994, 16.417], [6.828, 7.57, 19.962], [9.361, 7.008, 18.969], [0.368, 7.591, 17.927], [9.637, 6.743, 12.984], [10.134, 2.891, 16.339], [5.718, 9.898, 11.322], [1.101, 10.283, 15.416], [1.871, 7.152, 14.839], [8.689, 9.394, 19.43], [2.36, 5.608, 12.71], [1.54, 9.678, 12.884], [5.369, 5.761, 14.955]]}, "structure_after_r2SCAN": {"cell_angstrom": [10.5, 10.5, 29.0], "elements": "O O O Si O Si O Si O O O Si Si O Si O Si O O Si O O O Si Si O O O Si Si O Si O Si O Si O Si O Si O O Si O Si O O O O Si O O O O O O O O O O Si O Si O Si O O O O O Si O Hf Hf O Hf O O O O O O Hf O Hf Hf O Hf O Hf O O O O O Hf Hf Hf O O Hf O Hf O O O O Hf Hf O O O Hf O O O Hf O O Hf O O O Hf O O O O O O Hf O Hf O O O Hf O O Hf O O Hf O O Sr Sr O Sc O O O Sc Sc O Sc O O Sr O O Sr", "tags": "111010011010001111101001000000111001010101100100101101010011110010001110222112122122121111221112111212121121212122121122212221212111212212121221111111111111111111", "positions_angstrom": [[2.49, 5.72, 10.012], [2.682, 2.685, 9.624], [4.496, 0.669, 9.974], [3.048, 6.274, 8.561], [6.028, 6.187, 10.148], [3.704, 4.766, 6.095], [3.866, 1.414, 7.606], [3.567, 1.878, 10.705], [9.863, 8.619, 11.916], [5.513, 8.206, 5.481], [8.353, 7.346, 10.119], [8.765, 9.824, 6.413], [5.03, 0.634, 8.423], [2.208, 0.648, 5.657], [2.5, 9.854, 11.737], [4.614, 2.848, 11.473], [5.662, 7.407, 9.1], [7.896, 9.87, 11.01], [8.532, 1.697, 9.927], [8.962, 6.721, 6.605], [6.217, 9.548, 13.594], [8.94, 5.704, 7.884], [10.147, 10.12, 5.569], [1.358, 5.483, 14.177], [7.987, 1.631, 8.4], [7.657, 6.452, 5.634], [0.04, 3.918, 9.041], [5.44, 9.821, 7.531], [5.764, 9.775, 5.924], [8.961, 4.293, 8.681], [2.694, 1.02, 11.784], [5.758, 2.464, 12.582], [0.596, 1.338, 9.5], [3.611, 1.467, 6.005], [2.461, 5.691, 5.492], [5.234, 0.02, 14.381], [8.666, 0.412, 7.603], [8.267, 0.93, 11.305], [1.766, 6.825, 7.739], [0.771, 10.227, 9.211], [6.324, 6.992, 7.678], [8.129, 4.608, 10.034], [1.479, 5.345, 11.261], [6.371, 1.542, 8.473], [6.106, 6.777, 6.073], [6.795, 1.406, 11.833], [8.414, 3.063, 7.751], [5.112, 5.533, 5.669], [1.846, 9.624, 10.253], [1.471, 6.856, 6.13], [6.02, 8.771, 9.833], [9.88, 9.458, 9.45], [4.819, 0.511, 5.329], [-0.242, 5.18, 13.912], [8.879, 8.308, 7.009], [7.726, 6.031, 12.28], [3.632, 4.993, 7.716], [3.628, 3.132, 5.683], [3.922, 9.151, 11.872], [9.459, 1.039, 12.368], [9.029, 8.725, 10.565], [4.973, 1.415, 13.57], [1.202, 9.896, 6.075], [1.726, 8.403, 5.596], [7.559, 6.004, 10.684], [1.096, 9.805, 7.68], [4.09, 7.516, 8.759], [7.354, 10.024, 5.597], [0.087, 6.116, 11.256], [1.138, 3.682, 11.277], [1.045, 2.889, 9.838], [10.402, 6.494, 5.863], [3.689, 9.045, 22.724], [8.946, 9.04, 22.736], [4.836, 0.292, 23.158], [5.645, 0.308, 17.719], [6.066, 5.507, 17.543], [-0.091, 2.04, 21.34], [3.935, 7.56, 15.853], [5.161, 5.544, 21.339], [4.832, 3.794, 23.153], [1.727, 0.22, 19.419], [3.685, 5.541, 22.723], [7.692, 2.04, 21.153], [0.051, 3.684, 17.519], [1.027, 0.292, 21.622], [6.466, 3.792, 19.542], [2.4, 8.704, 15.234], [9.256, 0.954, 18.356], [2.313, 5.568, 18.997], [-0.088, 9.041, 21.341], [7.687, 5.543, 21.152], [6.595, 0.448, 19.491], [1.329, 2.112, 17.341], [6.667, 2.165, 17.473], [1.022, 7.29, 21.618], [7.529, 5.608, 19.005], [7.876, 2.155, 19.064], [6.578, 7.323, 15.621], [2.396, 0.296, 23.097], [2.456, 2.088, 18.97], [10.089, 7.286, 23.151], [5.34, 7.518, 17.332], [4.831, 7.292, 23.155], [6.733, 9.078, 17.416], [8.788, 0.289, 14.882], [7.65, 0.292, 23.115], [7.686, 8.986, 15.533], [3.686, 2.041, 22.726], [9.382, 8.977, 16.754], [2.434, 5.538, 21.134], [1.146, 7.35, 19.435], [1.023, 3.79, 21.619], [2.44, 9.052, 21.136], [4.095, 1.647, 17.887], [5.167, 9.044, 21.344], [10.095, 9.897, 13.602], [4.28, 9.371, 18.115], [2.392, 3.793, 23.092], [8.944, 2.037, 22.736], [-0.093, 5.539, 21.336], [3.639, 6.964, 18.608], [7.646, 7.292, 23.109], [6.277, 3.792, 21.635], [10.088, 3.788, 23.154], [8.908, 3.891, 18.646], [2.439, 2.039, 21.135], [2.036, 4.296, 14.968], [2.392, 7.294, 23.087], [3.744, 10.134, 14.797], [2.55, 8.864, 18.947], [9.133, 8.231, 14.221], [8.941, 5.538, 22.735], [3.548, 3.991, 18.739], [7.646, 3.791, 23.109], [7.696, 9.049, 21.153], [5.216, 3.61, 17.626], [10.093, 0.289, 23.156], [1.129, 3.708, 19.46], [6.281, 0.293, 21.638], [1.64, 8.708, 17.152], [5.166, 2.042, 21.345], [6.276, 7.293, 21.636], [0.989, 5.472, 17.417], [6.013, 0.295, 15.726], [8.873, 3.151, 13.86], [2.859, 2.158, 15.253], [6.506, 3.629, 13.306], [10.028, 0.679, 16.475], [4.625, 3.728, 15.842], [6.491, 7.25, 19.494], [9.011, 6.677, 18.248], [0.053, 7.339, 17.211], [9.514, 6.716, 12.831], [9.694, 2.738, 16.029], [5.724, 9.711, 11.476], [0.898, 10.38, 15.138], [1.292, 7.012, 14.841], [8.508, 9.081, 19.018], [2.204, 5.677, 12.713], [1.595, 9.389, 12.989], [5.172, 5.584, 14.418]]}, "run_times": ["melt and quench of 2 cells with the learned potential PET-MAD, 64 runs (162 atoms): 1,805 to 4,701 s each on 4 vCPUs (AMD EPYC, Intel Xeon).", "r²SCAN relaxation, 128 runs (162 atoms): 118 to 1,779 s each on 16 vCPUs (AMD EPYC, Intel Xeon).", "HSE06 single point, 4 runs (162 atoms): 430 to 992 s each on 16 vCPUs (AMD EPYC, Intel Xeon)."]}